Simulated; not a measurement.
{"formula": "Ba3Sn11", "space_group": "Immm", "property": "plasma frequency and Fermi velocity", "method": {"name": "r²SCAN", "program": "The DFT code and BoltzTraP2 26.3.1", "known_error": "In our tests on 28 metals, its plasma frequencies missed the measured ones by 13% in the median and were mostly too high, most of all in the magnets Fe and FeSn, at 1.7 and 2.6 times the measured."}, "notes": ["BoltzTraP2 interpolated the bands from 1364 irreducible k-points. The sums over the Fermi surface are at 300 K, without spin–orbit coupling. The plasma frequency is Drude's, unscreened. All electrons are taken to have one mean free path λ, which isn't calculated. Correlations that make electrons heavier are left out.", "The remaining notes are on the crystal's structure and ground state.", "r²SCAN puts grey tin, the reference for Sn, about 0.1 eV per atom too far below white tin, the metal (against the real difference in Mehl et al., arXiv:2010.07168). So a metal's formation energy can be about 0.1 eV too high for each Sn atom, as our fit to measured intermetallics also finds, with a wide scatter. That changes its energy above the hull only where elemental Sn is a competing phase."], "structure": {"cell": {"a": 5.291, "b": 11.29, "c": 15.062}, "sites": [["Ba", "2a", 0, 0, 0], ["Ba", "4i", 0, 0, 0.3098], ["Sn", "2d", 0.5, 0, 0.5], ["Sn", "4h", 0, 0.2029, 0.5], ["Sn", "8l", 0, 0.275, 0.1417], ["Sn", "8l", 0, 0.3605, 0.3394]], "relaxed_in": "r²SCAN", "starting_structure": "a calculated one from the Alexandria database"}, "values": {"plasma_frequency_eV": 3.84, "rms_fermi_velocity_1e5_m_per_s": 6.2, "resistivity_times_mean_free_path_1e-16_ohm_m2": 22.8, "lowest_plasma_frequency_eV": 2.82, "highest_plasma_frequency_eV": 4.39, "resistivity_times_mean_free_path_along_best_axis_1e-16_ohm_m2": 17.5, "resistivity_times_mean_free_path_along_worst_axis_1e-16_ohm_m2": 35.3}, "ground_state": {"method": "r²SCAN", "program": "dft", "energy_above_hull_meV_per_atom": 113, "magnetic_order": "none"}, "notes_on_the_results": {"notes": ["The plasma frequency is 4.39 eV along a, 4.13 along c and 2.82 along b, with a root mean square of 3.84. On their own k-mesh, these sums have 0.47 states per eV and atom at the Fermi level.", "The resistivity times λ is 17.5 × 10⁻¹⁶ Ω m² along a, 21.6 along c and 35.3 along b, with a harmonic mean of 22.8."]}, "run_times": {"this_property": ["r²SCAN single point with band energies, 9 runs (14 atoms, 135 k-points): from 10 s (bands at 37 k-points) to 1.8 min (bands at 320 k-points) on 16 vCPUs, summing to 7.2 min.", "BoltzTraP2, band interpolation and Boltzmann transport, 5 runs (14 atoms): from 5 s (8 bands, 37 irreducible k-points) to 15 s (9 bands, 1,364 irreducible k-points) on 4 vCPUs (AMD EPYC), summing to 40 s.", "Together these used 2.0 vCPU-hours."]}}